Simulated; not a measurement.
{"formula": "Ti4SnTe8", "space_group": "F-43m", "property": "orbital make-up of the electronic states", "method": {"name": "r²SCAN+rVV10, with Löwdin's projections of the states", "program": "our DFT code", "known_error": "In our tests on 61 crystals, our DFT code and VASP agreed within 0.05 eV on a centre and 1 point on a share nine times in ten, but another choice of orbitals often changes a share by 10 to 60% of itself, and typically moves a centre by 0.1 eV, or by 0.3 for an early metal's d and 0.7 for a metal's p."}, "notes": ["Our DFT code projects the states on free atoms' orbitals, made orthogonal by Löwdin's method, and our own script averages over energy, so counts and shares are approximate.", "A shell's centre is the mean energy of the middle 80% of its filled states, over all its element's atoms, and its marks are the means around their 10% and 90% points. Its count includes its share of the bonds, so a formally empty shell has one too.", "Energies are from the Fermi level, and states are counted down to −17 eV. A shell may have gaps between its marks, so its centre is a mean and needn't be a level. Weight in a distant band can pull a mark far out, and the centre too.", "Densities of states are of both spins, and are converged to about 5%, except beside narrow peaks and in dips. Those at the Fermi level are averaged over about 0.1 eV, so beside a steep edge they take in its tail.", "The rest of the states lies in shells that aren't named, such as most elements' outer s, or in no orbital, as between the atoms. Most metals' empty p shells aren't projected on, so their neighbours' counts and shares take in part of that weight.", "These states are calculated without spin–orbit coupling, which would split Sn 5p and Te 5p.", "The remaining notes are on the crystal's structure and ground state.", "r²SCAN+rVV10 can give a metal moments that are too large, or that the real one lacks, and can choose the wrong order."], "caution": "The crystal's structure or ground state is in some doubt; see the notes after the results.", "structure": {"cell": {"a": 11.419}, "sites": [["Ti", "16e", 0.3941, 0.3941, 0.3941], ["Sn", "4a", 0, 0, 0], ["Te", "16e", 0.1411, 0.1411, 0.1411], ["Te", "16e", 0.6298, 0.6298, 0.6298]], "relaxed_in": "r²SCAN+rVV10", "starting_structure": "a calculated one from the Alexandria database"}, "values": {"filled_shells": {"Ti 3d": {"electrons_per_atom": 2.8, "centre_eV": -1.83, "lower_mark_eV": -5.1, "upper_mark_eV": -0.1}, "Sn 5s": {"electrons_per_atom": 1.5, "centre_eV": -8.17, "lower_mark_eV": -12.4, "upper_mark_eV": -3.5}, "Sn 5p": {"electrons_per_atom": 2.2, "centre_eV": null, "lower_mark_eV": null, "upper_mark_eV": -1.5}, "Te 5s": {"electrons_per_atom": 1.8, "centre_eV": -11.36, "lower_mark_eV": -12.4, "upper_mark_eV": -8.5}, "Te 5p": {"electrons_per_atom": 4.4, "centre_eV": -2.91, "lower_mark_eV": -4.9, "upper_mark_eV": -1.4}}, "states_at_the_fermi_level_per_eV_per_atom": 0.44, "mean_states_per_eV_per_atom_in_ranges_from_the_fermi_level": {"−1.5 to 0 eV": 0.43, "−0.3 to 0 eV": 0.62, "0 to 0.3 eV": 0.54, "0 to 1.5 eV": 0.67}, "shares_at_the_fermi_level_percent": {"Ti 3d": 81, "Te 5p": 11, "Sn 5s": 2, "Sn 5p": 2, "Te 5s": 1, "the rest": 3}, "states_at_the_fermi_level_per_eV_per_atom_of_its_element": {"Ti 3d": 1.16, "Sn 5s": 0.12, "Sn 5p": 0.11, "Te 5s": 0.009, "Te 5p": 0.082}}, "ground_state": {"method": "r²SCAN+rVV10", "program": "our DFT code", "energy_above_hull_meV_per_atom": 50, "magnetic_order": "antiferromagnetic", "kind_of_order_is_decided_in_this_method": false}, "notes_on_the_results": {"notes": ["Part of Sn 5p lies far down, among the s bands, which pull its lower mark down to −11.6 eV, and can pull its centre too, which comes out at −4.74 eV, so neither is given as a value.", "Within 1.5 eV of the Fermi level the density of states, per eV and atom and averaged over about 0.1 eV, is highest (1.50) at +1.15 eV. It stays above half of that from +0.88 to +1.33 eV. Within 1.5 eV of the Fermi level it is lowest (0.22) at −0.75 eV.", "The remaining notes are on the crystal's structure and ground state.", "The magnetic order is undecided, since the lowest states are too close to rank with confidence.", "In its magnetic order, a distortion strains the crystal by up to 0.2% and shifts atoms by up to 0.04 Å, which is averaged out in the structure that is given."]}, "run_times": {"this_property": ["Our DFT code, r²SCAN+rVV10 single point with density of states (26 atoms, 75 k-points, 384-point k-mesh for the density of states, spin-polarised): 2.2 min on 16 vCPUs (AMD EPYC)."]}}